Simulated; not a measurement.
{"formula": "La3Ir3O11", "space_group": "Pn-3", "property": "core-level shift in X-ray photoemission", "of": {"line": "La 3d", "reference": "fcc lanthanum, in space group 225"}, "method": {"name": "r²SCAN without spin–orbit coupling, with a core electron lifted to the Fermi level on one atom in a supercell of 68 atoms, and the valence electrons relaxed (ΔSCF). Our own script subtracts the reference crystal's result", "program": "VASP 6.6.1", "known_error": "We have set no line of La against a measurement, and it may miss by more than other elements' did. Our only tests on magnets were ten lines of Fe, Co, Ni, NiO, Co₃Sn₂S₂, CuBi₂O₄ and VN (to which r²SCAN gives moments), of which divalent Cu's lay 1.5 eV below the measured one, and the others from 0.7 below to 0.4 above, while in ionic oxides without moments most lines were about 1 eV too high."}, "notes": ["A real line of La is often split, since a hole can change the filling of the f shell or couple to it, and this gives only one energy for it. The shell needn't screen the hole here as it does in the reference, which can itself shift the line by 1 eV or more. In our tests, a second code's shift was 0.7 eV lower than VASP's for La in LaN, and 1.2 for Ce in CeO₂.", "A positive shift is a higher binding energy than the reference's. The initial-state part is from the level's depth in the ground state, and the screening part is positive where the hole is screened less well than in the reference. Satellites, vibrations and surfaces are left out.", "The level's depth is from the crystal's own cell, and the screening part from two runs of the supercell with the same settings, with the hole and without. There the hole's atom is a species of its own, and the others may have softer PAW files.", "The reference was calculated at its structure as relaxed in r²SCAN.", "The remaining notes are on the crystal's structure and ground state.", "Without a U, r²SCAN can turn an insulating oxide or halide with moments into a metal.", "The magnetic orders were compared without spin–orbit coupling, which is strong on Ir, and can change which is lowest.", "r²SCAN can give a metal moments that are too large, or that the real one lacks, and can choose the wrong order."], "caution": "Some of these results are doubtful; see the notes after them.", "values": {"binding_energy_shift_eV": null, "counted_from": "the Fermi level", "reference_counted_from": "the Fermi level"}, "structure": {"origin_choice": 2, "cell": {"a": 9.501}, "sites": [["La", "4b", 0, 0, 0], ["La", "8e", 0.3863, 0.3863, 0.3863], ["Ir", "12g", 0.0926, 0.75, 0.25], ["O", "8e", 0.1444, 0.1444, 0.1444], ["O", "12f", 0.614, 0.25, 0.25], ["O", "24h", 0.042, 0.0852, 0.747]], "relaxed_in": "r²SCAN", "starting_structure": "a measured one from the Crystallography Open Database"}, "ground_state": {"method": "r²SCAN", "program": "our DFT code", "energy_above_hull_meV_per_atom": 0, "magnetic_order": "ferrimagnetic", "kind_of_order_is_decided_in_this_method": false}, "notes_on_the_results": {"notes": ["A magnetic oxide or halide that has no gap here may be a false metal, whose orbitals can rearrange throughout the supercell once the hole lowers the symmetry, and so make the hole too cheap. A check of that in a cell of 136 atoms gave no result, so these numbers aren't counted as this crystal's values.", "Only the shift is given, since we have no measured line of the reference to set a scale.", "These are the figures that aren't counted. La1: 0.09 eV higher than in fcc lanthanum: −2.09 from the level's depth in the ground state, and +2.19 from the screening of the hole. La2: 0.01 eV higher than in fcc lanthanum: −1.82 from the level's depth in the ground state, and +1.83 from the screening of the hole. Their mean over the atoms is 0.04 eV higher than in fcc lanthanum: −1.91 from the level's depth in the ground state, and +1.95 from the screening of the hole.", "The spins were started in the crystal's ferrimagnetic order. The reference, fcc lanthanum, is calculated with no moments allowed, so any shift includes what the moments themselves do. The hole changes its atom's valence moment from 0.0 to 1.1 μB at La1 and from 0.0 to 1.1 μB at La2. A real line then has satellites, and this is the energy of its best screened part.", "The remaining notes are on the crystal's structure and ground state.", "The magnetic order is undecided, since the lowest states are too close to rank with confidence.", "Spin–orbit coupling takes the ground state's largest spin moment from 0.44 to 0.14 μB."]}, "run_times": {"this_property": ["VASP, r²SCAN ground state with its core levels, 2 runs: 25 s (1 atom, 18×18×18 k-mesh) and 8.7 h (68 atoms, 108 k-points, spin-polarised) on 16 vCPUs (AMD EPYC).", "VASP, r²SCAN ΔSCF core-level binding energy from a ground state and a core-hole run, 3 runs: from 32 min (27 atoms, 3×3×3 k-mesh) to 4.5 h (68 atoms, 32 k-points, spin-polarised) on 16 vCPUs (AMD EPYC), summing to 7.2 h.", "VASP, r²SCAN ΔSCF core-level binding energy from a ground state and a core-hole run, unfinished (136 atoms, 16 k-points, spin-polarised): 16 h on 16 vCPUs (AMD EPYC).", "Together these used 511 vCPU-hours.", "Its runs, timed or not, include those on its reference."]}}